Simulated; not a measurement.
{"formula": "ScZr2TiCo2", "space_group": "Ibam", "property": "plasma frequency and Fermi velocity", "method": {"name": "r²SCAN", "program": "The DFT code and BoltzTraP2 26.3.1", "known_error": "In our tests on 28 metals, its plasma frequencies missed the measured ones by 13% in the median and were mostly too high, most of all in the magnets Fe and FeSn, at 1.7 and 2.6 times the measured."}, "notes": ["BoltzTraP2 interpolated the bands from 2921 irreducible k-points. The sums over the Fermi surface are at 300 K, without spin–orbit coupling. The plasma frequency is Drude's, unscreened. All electrons are taken to have one mean free path λ, which isn't calculated. Correlations that make electrons heavier are left out.", "The remaining notes are on the crystal's structure and ground state.", "r²SCAN puts the magnetic metals Cr, Fe and Co too low in energy beside many of their compounds, so one that has been made can seem unstable, most of all where that element is among its competing phases."], "values": {"plasma_frequency_eV": 3.26, "rms_fermi_velocity_1e5_m_per_s": 2.83, "resistivity_times_mean_free_path_1e-16_ohm_m2": 14.0, "lowest_plasma_frequency_eV": 3.06, "highest_plasma_frequency_eV": 3.45, "resistivity_times_mean_free_path_along_best_axis_1e-16_ohm_m2": 12.5, "resistivity_times_mean_free_path_along_worst_axis_1e-16_ohm_m2": 15.9}, "structure": {"cell": {"a": 5.937, "b": 12.103, "c": 5.91}, "sites": [["Sc", "4a", 0, 0, 0.25], ["Zr", "8j", 0.2255, 0.3102, 0], ["Ti", "4b", 0.5, 0, 0.25], ["Co", "8j", 0.2261, 0.6172, 0]], "relaxed_in": "r²SCAN", "starting_structure": "a calculated one from the Alexandria database"}, "ground_state": {"method": "r²SCAN", "program": "dft", "energy_above_hull_meV_per_atom": 157, "magnetic_order": "none"}, "notes_on_the_results": {"notes": ["The plasma frequency is 3.45 eV along c, 3.24 along a and 3.06 along b, with a root mean square of 3.26. On their own k-mesh, these sums have 0.90 states per eV and atom at the Fermi level.", "The resistivity times λ is 12.5 × 10⁻¹⁶ Ω m² along c, 13.8 along a and 15.9 along b, with a harmonic mean of 14.0."]}, "run_times": {"this_property": ["r²SCAN single point with band energies, 11 runs (12 atoms, 200 k-points): from 9 s (bands at 66 k-points) to 82 s (bands at 438 k-points) on 16 vCPUs, summing to 6.9 min.", "BoltzTraP2, band interpolation and Boltzmann transport, 5 runs (12 atoms, 8 bands): from 4 s (66 irreducible k-points) to 63 s (2,921 irreducible k-points) on 4 vCPUs (AMD EPYC), summing to 86 s.", "Together these used 1.9 vCPU-hours."]}}